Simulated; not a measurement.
{"formula": "C8H24FeGe4N2S10", "space_group": "I-4", "property": "effective masses", "method": {"name": "r²SCAN+rVV10 without spin–orbit coupling or phonons, as the bare bands' conductivity masses, averaged over each edge's carriers at 300 K", "program": "The DFT code and BoltzTraP2 26.3.1", "known_error": "We have no test on magnets or on bands as narrow as its electrons' and holes', whose masses depend strongly on the functional, and whose real carriers often hop as small polarons."}, "notes": ["A carrier's mass is the harmonic mean over directions.", "The distance to the next band is the least at one k-point, among the states within 0.1 eV of the edge.", "The moments are held in their order, which a real crystal may have lost at 300 K. Another order, even of nearly the same energy, can halve or double a heavy mass.", "Values are capped at 50 mₑ. A heavier mass is only rough, and the interpolation's noise can make it far too light.", "The remaining notes are on the crystal's structure and ground state.", "Without a U, the gap in r²SCAN+rVV10 of a compound with moments on an open d shell can be several times too narrow.", "r²SCAN+rVV10 can choose the wrong magnetic order, or give one to a crystal that really has none."], "caution": "Some of these results are doubtful; see the notes after them.", "structure": {"cell": {"a": 9.368, "c": 14.181}, "sites": [["N", "2a", 0, 0, 0], ["N", "2c", 0, 0.5, 0.25], ["H", "8g", -0.0265, 0.151, 0.1058], ["H", "8g", 0.0702, 0.8539, 0.8966], ["H", "8g", 0.0628, 0.6414, 0.1445], ["H", "8g", 0.1014, 0.6244, 0.3536], ["H", "8g", 0.0501, 0.283, 0.2343], ["H", "8g", 0.2003, 0.9001, 0.9838], ["Fe", "2b", 0, 0, 0.5], ["Ge", "8g", 0.0684, 0.6797, 0.6603], ["C", "8g", 0.0306, 0.3748, 0.1889], ["C", "8g", 0.06, 0.1146, 0.0609], ["S", "4f", 0, 0.5, 0.5653], ["S", "8g", 0.1152, 0.2461, 0.7479], ["S", "8g", 0.146, 0.1592, 0.421]], "relaxed_in": "r²SCAN+rVV10", "starting_structure": "a calculated one from the Materials Project"}, "values": {"electron_mass_mₑ": "over 50", "electron_masses_by_direction_mₑ": {"in the ab plane": "over 50", "along c": "over 50"}, "electron_density_of_states_mass_mₑ": 9.3, "effective_density_of_conduction_states_at_300_K_per_cm3": 7.1e+20, "distance_to_the_next_conduction_band_of_its_spin_eV": 0.11, "hole_mass_mₑ": 3.7, "hole_masses_by_direction_mₑ": {"in the ab plane": 2.5, "along c": "over 50"}, "hole_density_of_states_mass_mₑ": 3.0, "effective_density_of_valence_states_at_300_K_per_cm3": 1.3e+20, "distance_to_the_next_valence_band_of_its_spin_eV": 0.82}, "ground_state": {"method": "r²SCAN+rVV10", "program": "dft", "energy_above_hull_meV_per_atom": 60, "magnetic_order": "antiferromagnetic"}, "notes_on_the_results": {"notes": ["Electrons: 97 mₑ in the ab plane and 170 along c, with a harmonic mean of 110. Their density-of-states mass, with all bands and valleys, is 9.28 mₑ. At the edge's own wavevector, the next band of its spin lies 0.33 eV higher. Among the states within 0.1 eV of the edge, that vertical distance falls to about 0.11 eV.", "Holes: 2.48 mₑ in the ab plane and 180 along c, with a harmonic mean of 3.70. Their density-of-states mass, with all bands and valleys, is 3.01 mₑ. At the edge's own wavevector, the next band of its spin lies 0.87 eV lower. Among the states within 0.1 eV of the edge, that vertical distance falls to about 0.82 eV.", "The gap of these bands, 1.06 eV, is well under HSE06's, 3.04, but HSE06 can overstate the gaps of such compounds, so either may be the nearer.", "The magnetic cell is twice as large as the crystal's primitive cell. That folds the bands, so the next band can be the same one, brought from another wavevector.", "The remaining notes are on the crystal's structure and ground state.", "The spins lie 9.4 Å or more apart and hardly couple, so they would be paramagnetic at all but the lowest temperatures."]}, "run_times": {"this_property": ["r²SCAN+rVV10 single point with band energies, 4 runs (98 atoms, 32 k-points, spin-polarised): from 71 s (bands at 14 k-points) to 16 min (bands at 320 k-points) on 16 vCPUs (AMD EPYC), summing to 34 min.", "BoltzTraP2, band interpolation and Boltzmann transport (98 atoms, 8 bands, 103 irreducible k-points): 4 s on 4 vCPUs (Intel Xeon).", "Together these used 9.0 vCPU-hours."]}}